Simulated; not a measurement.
{"formula": "RbAmO2", "space_group": "P6_3/mmc", "property": "electric field gradients and quadrupole couplings", "method": {"name": "r²SCAN", "program": "dft", "known_error": "In our tests on 74 crystals, none a known magnet or with a U, 83 quadrupole couplings lay typically 10% from the measured ones, but small ones can be far off, and in four salts with nearly degenerate d orbitals Fe's Mössbauer splittings were mostly 1.6 to 3 times too large."}, "notes": ["The gradients are for atoms at rest. Vzz is the tensor's principal value of largest size. A coupling is the size of eQVzz/h, for the isotope's tabulated quadrupole moment Q (Stone, IAEA, INDC(NDS)-0833, 2021).", "Spin–orbit coupling is left out, which can move the gradients at and beside Am. In our tests it moved some heavy elements' by next to nothing, and Bi's in Bi₂Se₃ by over half.", "The gradients are those of the magnetic state, whose order, uneven filling of the orbitals or slight distortion can give a site a gradient or an asymmetry that the structure's symmetry forbids. Where it makes a site's atoms differ, the largest is given. An NQR line leaves out the hyperfine field of that order, which would split it.", "The remaining notes are on the crystal's structure and ground state.", "Nearly all the compounds of Am from which the hull is built are copies of like elements' compounds, so a missing competing phase is likelier than usual.", "A partly filled 5f shell has several states in r²SCAN, and a calculation can end in one that is up to 0.1 eV per atom above the lowest, with another gap and another ranking of the magnetic orders. In our tests against measurement, r²SCAN bound trivalent americium too weakly, by about 0.8 eV for each Am atom, and tetravalent by 0.4. So it can make americium divalent where it really isn't.", "The ground state's moments on americium are the spins alone, without the orbital moments that spin–orbit coupling brings. In trivalent americium, the usual kind, the orbital moment cancels the spin, so americium may really have no moment.", "r²SCAN can give a metal moments that are too large, or that the real one lacks, and can choose the wrong order."], "caution": "Some of these results are doubtful; see the notes after them.", "values": {"sites": {"Rb": {"Vzz_1e21_V_per_m2": -10.4, "asymmetry": 0.0, "Vzz_axis": "along c", "isotope": "87Rb", "quadrupole_coupling_size_MHz": 33.5, "highest_NQR_line_MHz": 16.7}, "Am": {"Vzz_1e21_V_per_m2": null}, "O": {"Vzz_1e21_V_per_m2": 1.22, "asymmetry": 0.0, "isotope": "17O", "quadrupole_coupling_size_MHz": 0.757, "highest_NQR_line_MHz": 0.227}}}, "structure": {"cell": {"a": 3.627, "c": 12.93}, "sites": [["Rb", "2c", "1/3", "2/3", 0.25], ["Am", "2a", 0, 0, 0], ["O", "4f", "1/3", "2/3", 0.5888]], "relaxed_in": "r²SCAN", "starting_structure": "a guess, made by putting other elements into another crystal's structure, with its cell estimated from like compounds, by learned potentials and a fit to DFT's volumes"}, "ground_state": {"method": "r²SCAN", "program": "dft", "energy_above_hull_meV_per_atom": 0, "magnetic_order": "ferromagnetic", "kind_of_order_is_decided_in_this_method": false}, "notes_on_the_results": {"notes": ["In 10²¹ V/m², Vzz comes out as +45.8 (asymmetry 0.00) at Am. That isn't given as a value, since the f shell may be partly filled, and this calculation can't be relied on for which of its orbitals are filled.", "At O, a coarser mesh of k-points may change the gradient by up to a quarter, or by 0.04 × 10²¹ V/m² where it is small.", "The remaining notes are on the crystal's structure and ground state.", "The magnetic order is undecided, since the lowest states are too close to rank with confidence.", "r²SCAN puts the filled 5f levels of americium too high and the empty ones too low, which can close a gap, and then makes its magnetic order unreliable. Such salts are usually insulators, so the real crystal may well have a gap.", "Spin–orbit coupling takes the ground state's density of states at the Fermi level from 0.14 to 0.39 per eV per atom."]}, "run_times": {"this_property": ["r²SCAN single point with electric field gradients, 2 runs (8 atoms, spin-polarised): 35 s (1,500 k-points) and 77 s (3,703 k-points) on 16 vCPUs (Intel Xeon)."]}}